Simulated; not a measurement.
{"formula": "NaMnGe2Cl8", "space_group": "P-1", "property": "refractive index and optical absorption", "method": {"name": "r²SCAN+U+rVV10 by independent particles, moved to HSE06's gap, without excitons, local fields, phonons or spin–orbit coupling", "program": "dft", "known_error": "We have no test on magnets, and in our tests on 54 other crystals with direct gaps over 1.2 eV, it missed the refractive index measured below the gap by 3% on average."}, "notes": ["In a magnet one shift for all transitions is crude, and those within an ion's own shell, which colour many such crystals, are missing. Local fields would lower the index and the absorption most for light polarised perpendicular to its layers. In our tests on four layered semiconductors, that index less the one within the layers was 0.2 to 0.6 too high, so a large birefringence may be half the real one, and a small one many times too small or of the wrong sign.", "The onsets share the error of HSE06's gap. In our tests on 44 magnetic insulators of 3d metals, HSE06 missed the measured gap, mostly an edge of absorption, by 0.7 eV on average, and was usually too wide.", "The remaining notes are on the crystal's structure and ground state.", "In our tests on five chlorides and bromides, the gap in r²SCAN with a U was up to 1.5 eV too narrow.", "r²SCAN+U+rVV10 can choose the wrong magnetic order, or give one to a crystal that really has none."], "caution": "Some of these results are doubtful; see the notes after them.", "values": {"refractive_index_at_long_wavelengths": 2.36, "electronic_permittivity": 5.58, "refractive_index_at_589_nm": 1.69, "refractive_index_at_589_nm_by_polarisation": {"at 32° from b": 1.26, "at 37° from a": 1.78, "at 18° from c": 1.96}, "birefringence_at_long_wavelengths": 0.775, "birefringence_at_589_nm": 0.705, "abbe_number": null, "onset_of_direct_absorption_at_1_per_μm_eV": 1.24, "onset_above_band_gap_eV": 0.03, "onset_of_direct_absorption_at_10_per_μm_eV": 1.29, "direct_absorption_at_589_nm_per_μm": 0.56, "efficiency_of_an_ideal_solar_cell_0.5_μm_thick_by_direct_absorption_percent": 26.7}, "structure": {"cell": {"a": 5.935, "b": 6.599, "c": 7.73, "alpha": 92.76, "beta": 93, "gamma": 91.89}, "sites": [["Na", "1a", 0, 0, 0], ["Mn", "1b", 0, 0, 0.5], ["Ge", "2i", 0.4801, 0.5762, 0.2525], ["Cl", "2i", 0.1993, 0.1681, 0.3013], ["Cl", "2i", 0.2138, 0.7052, 0.4616], ["Cl", "2i", 0.2573, 0.6439, 0.0113], ["Cl", "2i", 0.2949, 0.1228, 0.7597]], "relaxed_in": "r²SCAN+U+rVV10 (U = 1.7 eV on Mn)", "starting_structure": "a calculated one from the Alexandria database"}, "ground_state": {"method": "r²SCAN+U+rVV10", "program": "dft", "energy_above_hull_meV_per_atom": 129, "magnetic_order": "antiferromagnetic"}, "notes_on_the_results": {"notes": ["Every transition is moved up by 0.58 eV, which makes the least direct gap 1.24 eV, as in HSE06. The band gap in HSE06 is 1.21 eV, and without phonons nothing is absorbed between the two.", "The transition across r²SCAN+U+rVV10's least direct gap is weak: its Kane energy 2|p|²/m is 0.25 eV, as a mean over polarisations. The first transition at that point whose mean Kane energy is 1 eV or more lies 2.92 eV higher. But absorption is strong just above that gap, so the transition across the least direct gap doesn't describe the edge.", "The polarisations' onsets lie close together: their spread, from where one reaches 1 per μm to where all do, is 0.06 eV.", "Up to 8 eV, the mean ε₂, smoothed by 0.1 eV, has peaks of 9.5 at 1.4 eV, 1.1 at 2.6 eV, 2.1 at 4.2 eV and 4.1 at 5.8 eV.", "Light of 589 nm lies above the direct gap, so the index there is the real part of a complex one, which we haven't tested and which can change fast with the wavelength. The mean index rises by 0.7760 from 656 to 486 nm, for an Abbe number of 0.9, which doesn't count, since the crystal absorbs at or near those wavelengths.", "Sunlight (AM1.5G) offers 39.6 mA/cm² above the band gap of 1.21 eV, of which a film 500 nm thick on a mirror, with no reflection at its front, absorbs 32.0. With only the radiative loss of a perfect absorber with that gap, a film's efficiency would be 26.7%."]}, "run_times": {"this_property": ["HSE06 single point with band energies (24 atoms, 12 k-points, bands at 8 k-points, spin-polarised): 49 s on 32 vCPUs (Intel Xeon).", "r²SCAN+U+rVV10 single point with independent-particle optics (24 atoms, 72 k-points, 36-point k-mesh for the optics, 228 bands, k·p interpolation between the k-points, spin-polarised): 87 s on 16 vCPUs (Intel Xeon).", "r²SCAN+U+rVV10 single point with independent-particle optics (24 atoms, 72 k-points, 1 k-point for the optics, 46 empty bands, spin-polarised): 3.0 min on 16 vCPUs (Intel Xeon).", "Together these used 98 vCPU-minutes."]}}